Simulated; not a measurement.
{"formula": "MnRuIr6", "space_group": "P-6m2", "property": "magnetic moments under pressure", "method": {"name": "r²SCAN, from cells of slightly less and more volume with the shape and atoms relaxed, at 0 K", "program": "dft", "known_error": "In our tests of r²SCAN on three strongly magnetic metals, the net moment's fall with pressure was within 12% of the measured one in two of them, but three times too small in YFe₂, and in 29 crystals whose d ln m/d ln V was 1 or more, another meta-GGA found no magnetic order in half, and typically differed by a factor of two in the rest."}, "notes": ["The values leave out spin–orbit coupling.", "The remaining notes are on the crystal's structure and ground state.", "r²SCAN can give a metal moments that are too large, or that the real one lacks, and can choose the wrong order."], "caution": "The crystal's structure or ground state is in some doubt; see the notes after the results.", "structure": {"cell": {"a": 5.45, "c": 4.354}, "sites": [["Mn", "1a", 0, 0, 0], ["Ru", "1d", "1/3", "2/3", 0.5], ["Ir", "3j", 0.4979, 0.5021, 0], ["Ir", "3k", 0.8332, 0.1668, 0.5]], "relaxed_in": "r²SCAN", "starting_structure": "a calculated one from the Open Quantum Materials Database"}, "values": {"log_moment_slope_with_log_volume": 1.01, "hydrostatic_bulk_modulus_GPa": 325}, "ground_state": {"method": "r²SCAN", "program": "dft", "energy_above_hull_meV_per_atom": 19, "magnetic_order": "antiferromagnetic"}, "notes_on_the_results": {"notes": ["With 2% less and more volume (steps of 0.02 in ln V), and the shape and atoms relaxed, in the same magnetic order, the pressure changes by +6.83 and −6.17 GPa, which is a bulk modulus of 325 GPa. Each 1% of volume changes a by 0.34% and c by 0.31%.", "The integral of the spin density's size, which is 0.56 μB per atom, changes by −2.08% when squeezed and by +1.97% when stretched, so d ln m/d ln V is 1.01.", "The remaining notes are on the crystal's structure and ground state.", "A non-collinear magnetic order, of which none was calculated, is likely to be lower."]}, "run_times": {"this_property": ["r²SCAN relaxation in a fixed cell, 6 runs (16 atoms, 392 k-points, spin-polarised): from 43 s to 1.9 min (both of those: 3 steps) on 16 vCPUs, summing to 6.7 min."]}}